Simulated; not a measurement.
{"formula": "Ta2Co", "space_group": "I4/mcm", "property": "vacancy", "of": {"defect": "Co vacancy", "charge": 0}, "method": {"name": "r²SCAN supercell, relaxed in a fixed cell", "program": "dft", "known_error": "In 25 pure metals the vacancy's energy was 0.3 eV from the measured one on average and up to 1.1 eV off; no alloy or metallic compound was checked, and of magnetic compounds only two oxides, whose O vacancies were 0.3 and 0.9 eV too high."}, "notes": ["It is in a supercell of 48 atoms that repeats every 9.9 Å.", "In the compound the chemical potential of Co is at most its element's, and wherever it is lower, the vacancy costs less by as much.", "The values leave out spin–orbit coupling."], "structure": {"cell": {"a": 6.079, "c": 4.965}, "sites": [["Ta", "8h", 0.1614, 0.6614, 0], ["Co", "4a", 0, 0, 0.25]], "relaxed_in": "r²SCAN", "starting_structure": "a measured one from the Crystallography Open Database"}, "values": {"formation_energy_with_its_atom_put_in_its_element_eV": 2.6, "the_same_with_no_atom_moved_eV": 2.66, "element_as": "ferromagnetic fcc Co (space group Fm-3m, lower in r²SCAN than its usual form)", "change_of_net_moment_muB": 0.0}, "ground_state": {"method": "r²SCAN", "program": "dft", "energy_above_hull_meV_per_atom": 0, "magnetic_order": "none"}, "notes_on_the_results": {"notes": ["Relaxing moves the nearest atoms: 2 Co by 0.03 Å outwards on average; 8 Ta by 0.03 Å inwards on average.", "A learned potential (PET-OMat) gave DFT its first guess, and found no other low minimum by pushing the atoms around this vacancy."]}, "run_times": {"this_property": ["The learned potential PET-OMat, relaxations of a supercell with a vacancy (47 atoms, 1 defect position): 22 s on 16 vCPUs (AMD EPYC).", "r²SCAN relaxation in a fixed cell, 2 runs (3×3×3 k-mesh): 2.4 min (47 atoms, 4 steps) and 5.0 min (48 atoms, 3 steps) on 16 vCPUs (AMD EPYC).", "r²SCAN single point, 3 runs (47 atoms): from 2.8 min (192 k-points) to 13 min (3×3×3 k-mesh, spin-polarised) on 16 vCPUs, summing to 20 min.", "r²SCAN single point, 3 runs: from 3 s (6 atoms, 6×6×6 k-mesh) to 2.4 min (47 atoms, 3×3×3 k-mesh) on 4 vCPUs (AMD EPYC), summing to 2.6 min.", "Together these used 7.5 vCPU-hours.", "Its runs, timed or not, include those on the perfect crystal, but not any shared ones behind its element's energy."]}}